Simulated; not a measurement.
{"formula": "ZrGeTeSe3", "space_group": "Cmc2_1", "property": "spin–orbit splittings at the band edges", "method": {"name": "r²SCAN with spin–orbit coupling", "program": "dft", "known_error": "In our tests on 11 semiconductors with no atom heavier than tellurium, r²SCAN's split-off energies were typically 5% under the measured ones (in Carrier and Wei, arXiv:cond-mat/0403409), while its gaps are usually too narrow, and its spin splittings have had only one test against measurement (Sakano et al., arXiv:1205.3005)."}, "notes": ["The bands, and so the gap, were made self-consistent with spin–orbit coupling, with no atom moved.", "Coordinates of k are in the reciprocal axes of the conventional cell.", "The remaining notes are on the crystal's structure and ground state.", "Without spin–orbit coupling, a narrow gap in r²SCAN+rVV10 of a compound of Sb, Te, Hg or Tl can be too wide as well as too narrow.", "With spin–orbit coupling a gap in r²SCAN+rVV10 is usually too narrow, so it needn't be nearer the real one than the gap without."], "values": {"r²SCAN_gap_without_the_coupling_eV": 0.63, "r²SCAN_gap_with_the_coupling_eV": 0.52, "valence_top_at": "near k = (0.03, 0.98, 0)", "conduction_bottom_at": "near k = (0, 0, 0.42)", "valence_spin_splitting_meV": 120, "valence_spin_splitting_coefficient_α_eV_Å": 1.3, "conduction_spin_splitting_meV": 0}, "structure": {"cell": {"a": 3.798, "b": 15.056, "c": 10.864}, "sites": [["Zr", "4a", 0, 0.153, 0], ["Ge", "4a", 0, 0.2762, 0.1999], ["Te", "4a", 0, 0.2068, 0.4258], ["Se", "4a", 0, 0.1201, 0.7392], ["Se", "4a", 0, 0.4048, 0.6669], ["Se", "4a", 0, 0.4771, 0.4744]], "relaxed_in": "r²SCAN+rVV10", "starting_structure": "a calculated one from the Open Quantum Materials Database"}, "ground_state": {"method": "r²SCAN+rVV10", "program": "dft", "energy_above_hull_meV_per_atom": 71, "magnetic_order": "none"}, "notes_on_the_results": {"notes": ["Without the coupling, neither edge is a threefold level that lies clear of the other bands, so no split-off energy is given.", "Spins at the valence edge: the band's two branches lie 118 meV apart. The edge lies 0.058 Å⁻¹ from the zone-boundary point k = (0, 1, 0), where time reversal makes them meet, and 43 meV higher than the band there. Near that point they part by 2αk, with a linear coefficient α of 1.31 eV Å along [1 0 0] and next to nothing across it. The spins keep mostly to one axis, along [0 1 0]. Their component along it makes up 100% of their squared length, with each direction of k weighted by its splitting squared. Rashba's pattern makes up 52% of the spins' squared length, with the same weights.", "Spins at the conduction edge: the band's two branches lie within 1 meV of each other. The edge lies 0.048 Å⁻¹ from the zone-boundary point k = (0, 0, 0.5), where time reversal makes them meet, and 7.1 meV lower than the band there. That is more than the splitting, so the edge has been moved by something else, and no linear coefficient describes it."]}, "run_times": {"this_property": ["r²SCAN single point, 2 runs (12 atoms): 32 s (48 k-points) and 66 s (144 k-points) on 4 vCPUs (Intel Xeon).", "r²SCAN single point with band energies (12 atoms, 80 k-points, bands at 100 k-points): 43 s on 16 vCPUs (Intel Xeon).", "r²SCAN single point with band energies, 2 runs (12 atoms, 80 k-points): 17 s (bands at 12 k-points) and 22 s (bands at 17 k-points) on 4 vCPUs (AMD EPYC).", "r²SCAN+SOC single point with band energies (12 atoms, 81 k-points, with a search for the band edges over many further k-points): 1.7 min on 16 vCPUs (Intel Xeon).", "Together these used 48 vCPU-minutes."]}}